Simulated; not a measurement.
{"formula": "CaV4O6", "space_group": "P2_1/m", "property": "band gap", "method": {"name": "HSE06, without phonons or spin–orbit coupling", "program": "dft", "known_error": "In our tests on seven magnetic oxides of Ti or V, HSE06's gap was 0.9 to 2.2 eV wider than the measured one."}, "notes": ["Those differ slightly, which adds to the error of any difference between the runs, and can by itself fail a check.", "Whether the gap is direct is judged in the zone of the magnetic cell, which is twice as large as the crystal's primitive cell and folds its bands.", "HSE06 can hold up moments and open a false gap in a compound that is really a metal, as many with one d electron or a mixed valence are.", "The remaining notes are on the crystal's structure and ground state.", "r²SCAN+U can choose the wrong magnetic order, or give one to a crystal that really has none.", "With a U, an order of the d orbitals can distort a crystal far more than it really does."], "values": {"band_gap_eV": 0.5, "gap_type": "indirect", "least_direct_gap_eV": 0.68, "sizes_of_the_largest_moments_within_atomic_spheres_μB": {"V": 1.77}}, "structure": {"cell": {"a": 3.039, "b": 15.339, "c": 5.14, "beta": 106.02}, "sites": [["Ca", "2e", 0.1485, 0.25, 0.3141], ["V", "4f", 0.0978, 0.6344, 0.1856], ["V", "4f", 0.3774, 0.5425, 0.7165], ["O", "2a", 0, 0, 0], ["O", "2e", 0.8133, 0.25, 0.6637], ["O", "4f", 0.2633, 0.0825, 0.5481], ["O", "4f", 0.4629, 0.6551, 0.9112]], "relaxed_in": "r²SCAN+U (U = 1 eV on V)", "starting_structure": "a calculated one from the Materials Project"}, "ground_state": {"method": "r²SCAN+U", "program": "dft", "energy_above_hull_meV_per_atom": 17, "band_gap_eV": 0.11, "magnetic_order": "antiferromagnetic"}, "notes_on_the_results": {"notes": ["The remaining notes are on the crystal's structure and ground state.", "The crystal's relaxation began in space group Cmcm with 22 atoms in the primitive cell, and didn't keep that symmetry."]}, "run_times": {"this_property": ["HSE06 single point with band energies, 2 runs (44 atoms, 16 k-points, spin-polarised): 60 s (bands at 1 k-point) and 1.9 min (bands at 5 k-points) on 32 vCPUs.", "PBEsol+U single point (44 atoms, 9 k-points, spin-polarised): 38 s on 4 vCPUs (Intel Xeon Platinum 8375C).", "PBEsol+U single point (44 atoms, 9 k-points, spin-polarised): 44 s on 16 vCPUs (Intel Xeon).", "PBEsol+U search for the lowest filling of the orbitals (44 atoms, 9 k-points, spin-polarised, light settings): 3.5 min on 16 vCPUs (AMD EPYC).", "HSE06 single point with band energies (44 atoms, 16 k-points, bands at 1 k-point, spin-polarised): 29 min on 32 vCPUs (AMD EPYC).", "Together these used 18 vCPU-hours."]}}